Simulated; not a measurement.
{"molecule": "GaCl(NEt2)", "what": "The cross section and rate for the ionisation of chloro(diethylamido)gallium by electrons, with its polarisability, in the gas", "formula": "C4H10ClGaN", "ligands": {"NEt2": "diethylamido"}, "about": "Each species is calculated as one molecule in vacuum, in its lowest form found. Molecules are chosen to fill series, and some have never been made.", "series": ["The ions of MCl(NEt2), in the gas", "The ions of Ga(NEt2)X, in the gas", "The ions of GaClX, in the gas", "The ions of GaClₙ(NEt2), in the gas", "The ions of GaCl₂₋ₙ(NEt2)ₙ, in the gas"], "method": {"structure": "The lowest form found of the neutral, a doublet, from starts that the learned potential OrbMol-v2 proposed. It was relaxed in ωB97X-D3(BJ), in PySCF.", "cross_section": "The binary-encounter-Bethe (BEB) model of Kim and Rudd (Phys. Rev. A 50, 3954), a formula with no fitted constant, on the binding and kinetic energies of Hartree–Fock orbitals from PySCF 2.15.1. Those are in def2-TZVP. The level with the largest share (98%) of the orbital that ωB97X-D3(BJ)'s ion lacks is moved to ωB97M-V's vertical ionisation energy, as is any that lies above that, and the others keep Hartree–Fock's energies, which are often too deep. The rates depend strongly on those levels, so they're rougher than the peak. It's the total over all the ions that a collision gives, but leaves out excitation followed by autoionisation. Orbitals of like energies are listed together. Atoms beyond Ne have that basis uncontracted, and SBKJC core potentials, after Huo and Kim (Chem. Phys. Lett. 319, 576). Ionisation from those cores is left out.", "on_G₀W₀'s_levels": "The same sum, on ωB97X-D3(BJ)'s orbitals in that basis, with their binding energies from PySCF's G₀W₀ (density-fitted, by analytic continuation), and with no level moved. Each estimates a band of the photoelectron spectrum, without spin–orbit coupling, though beyond about 20 eV a real band often breaks up into satellites. Levels that DFT puts deeper than 40 eV only keep DFT's energies, and are marked so. A level's make-up is Löwdin's, in the free atoms' orbitals. Each spin has levels of its own, which only roughly stand for the ion's multiplets.", "dipole_and_polarisability": "ωB97M-V without its VV10 term, in PySCF, with all electrons in x2c-TZVPPall and diffuse functions. The polarisability is the electronic part alone, from the dipole in small static fields."}, "checks_against_measurements": ["On 13 measured peak cross sections of main-group molecules (etchants, CO2 and halides of Si, Ga, Ge and Sn), BEB on Hartree–Fock's levels is off by a mean of 1.54 Å² (20.6%), and it misses the limits that were set beforehand (20% in values, 50% in their differences, and 85% of those with the right sign). Its mean signed error is -9.8%, and its largest is 3.71 Å². Its differences between related molecules are 38% off, and 10 of the 11 that are clearly not zero have the right sign. On those 13, BEB on G₀W₀'s levels is off by 22.7%, and misses the limits too. On 7 more (alcohols, oxides of nitrogen and C2H2), which are too few to judge, the two are off by 12.5% and 20.6%, or 16.1% and 19.5% with a rough value for SiMe4.", "The rates, and the cross sections away from the peak, aren't checked.", "On 240 measured photoelectron bands up to 20 eV, of 50 small closed-shell molecules with no metal (matched in order), G₀W₀ is off by a mean of 0.24 eV (1.6%) and at most 1.0 eV, which passes the limit of 3% that was set beforehand. On 58 measured first bands of closed shells, many with heavy atoms, G₀W₀ is off by a mean of 0.15 eV (1.3%) and at most 0.5 eV, which passes the limit of 3% that was set beforehand. Radicals' aren't checked.", "On 16 measured polarisabilities (of hydrides, halides, three metallocenes and OsO4), ωB97M-V is off by a mean of 0.31 Å³ (3.6%), which passes the limit of 6% that was set beforehand, as do its trends. It had no case like this one, so this counts as unchecked."], "vertical_ionisation_energy_eV": {"ωB97M-V": 8.2, "PBE0-D3(BJ)": 8.14, "r²SCAN-D4": 8.16, "B2GP-PLYP-D3(BJ)": 8.1, "CCSD(T)": 8.16}, "Hartree–Fock_orbitals_[binding_eV,kinetic_eV,electrons]": [[9.0, 27.9, 1, "moved to the ionisation energy"], [9.6, 42.1, 2], [12.1, 24.7, 3], [12.2, 23.2, 1], [12.2, 35.5, 1], [12.7, 34.6, 1], [13.2, 33.3, 2], [13.6, 32.1, 2], [13.9, 29.2, 2], [14.2, 30.0, 1], [14.6, 30.6, 3], [15.1, 28.6, 2], [15.7, 28.4, 2], [17.0, 28.8, 2], [17.5, 28.1, 4], [21.6, 37.7, 2], [23.1, 36.3, 2], [26.2, 41.4, 2], [28.1, 37.5, 2], [28.5, 29.2, 2], [31.8, 192.7, 2], [32.5, 348.1, 8], [33.2, 198.3, 2], [123.7, 166.7, 6], [179.6, 88.6, 2], [305.8, 435.9, 8], [423.0, 601.9, 2]], "BEB_cross_section_Å²": {"10 eV": 0.265, "12 eV": 0.747, "15 eV": 2.45, "20 eV": 6.53, "30 eV": 12.4, "50 eV": 17.4, "70 eV": 18.5, "100 eV": 18.1, "200 eV": 14.5, "500 eV": 8.66, "1000 eV": 5.33}, "its_peak": {"eV": 75, "Å²": 18.6}, "BEB_rate_coefficient_for_Maxwellian_electrons_m³_per_s": {"kT = 2 eV": {"value": 4.9e-16, "with_the_methods'_highest_and_lowest_ionisation_energies": [4.9e-16, 5e-16]}, "kT = 3 eV": {"value": 3.7e-15, "with_the_methods'_highest_and_lowest_ionisation_energies": [3.7e-15, 3.8e-15]}, "kT = 5 eV": {"value": 2.4e-14, "with_the_methods'_highest_and_lowest_ionisation_energies": [2.4e-14, 2.4e-14]}, "kT = 10 eV": {"value": 1.3e-13, "with_the_methods'_highest_and_lowest_ionisation_energies": [1.3e-13, 1.3e-13]}}, "on_G₀W₀'s_levels": {"G₀W₀_levels_[binding_eV,kinetic_eV,electrons,make-up]": [[8.3, 31.4, 1, "34% Ga 4s, 30% Ga 4p"], [8.6, 43.6, 2, "66% N 2p"], [11.3, 25.1, 3, "88% Cl 3p"], [11.5, 23.9, 1, "91% Cl 3p"], [11.5, 37.9, 1, "30% Cl 3p, 22% N 2p"], [11.9, 35.9, 1, "28% C 2p, 26% H 1s"], [12.4, 33.9, 2, "48% C 2p, 28% H 1s"], [12.8, 32.7, 2, "55% C 2p, 35% H 1s"], [13.2, 30.8, 3, "50% C 2p, 31% H 1s"], [13.7, 32.0, 2, "56% C 2p, 24% H 1s"], [13.8, 31.6, 1, "58% C 2p, 29% H 1s"], [14.2, 29.5, 2, "54% C 2p, 24% H 1s"], [14.6, 28.5, 2, "44% C 2p, 20% H 1s"], [15.9, 29.3, 3, "56% C 2p, 22% H 1s"], [16.2, 29.4, 3, "52% C 2p"], [19.4, 40.8, 2, "28% H 1s, 26% C 2p"], [20.7, 38.0, 2, "36% C 2s, 31% H 1s"], [23.0, 49.1, 2, "42% C 2s, 27% H 1s"], [24.2, 102.0, 1, "37% Cl 3s, 21% Ga 3d"], [24.4, 87.7, 1, "35% C 2s, 21% Cl 3s"], [24.5, 59.7, 1, "35% C 2s, 23% Cl 3s"], [24.5, 85.2, 1, "36% Cl 3s, 22% C 2s"], [26.4, 241.7, 2, "69% Ga 3d, 26% Cl 3s"], [26.4, 344.6, 8, "97% Ga 3d"], [27.8, 60.2, 2, "40% N 2s, 26% C 2s"], [105.6, 165.6, 6, "100% Ga 3p", "DFT's"], [156.4, 87.9, 2, "100% Ga 3s", "DFT's"], [279.9, 435.5, 8, "99% C 1s", "DFT's"], [392.0, 601.4, 2, "100% N 1s", "DFT's"]], "BEB_cross_section_Å²": {"10 eV": 0.389, "12 eV": 1.06, "15 eV": 3.35, "20 eV": 8.04, "30 eV": 14.6, "50 eV": 19.8, "70 eV": 20.8, "100 eV": 20.1, "200 eV": 16.1, "500 eV": 9.6, "1000 eV": 5.91}, "its_peak": {"eV": 72, "Å²": 20.8}, "BEB_rate_coefficient_for_Maxwellian_electrons_m³_per_s": {"kT = 2 eV": 6.6e-16, "kT = 3 eV": 4.8e-15, "kT = 5 eV": 3e-14, "kT = 10 eV": 1.5e-13}, "agreement": "Its first level, at 8.34 eV, is 2% above ωB97M-V's vertical ionisation energy without its spin–orbit shift. Its peak is 12% above that on Hartree–Fock's levels, and its rate at kT = 3 eV is 30% above theirs."}, "in_ωB97M-V": {"dipole_moment_D": 3.05, "mean_polarisability_Å³": 15.9}, "atoms_in_ωB97X-D3(BJ)_Å": "Ga 0.000 0.000 0.000; Cl 1.240 -0.608 1.683; C 0.482 3.538 1.184; C 1.174 2.611 0.184; N 0.260 1.732 -0.541; C -0.481 2.373 -1.615; C -1.394 1.414 -2.363; H -0.262 4.184 0.695; H -0.033 2.948 1.958; H 1.217 4.190 1.683; H 1.911 1.992 0.719; H 1.745 3.209 -0.551; H -1.088 3.210 -1.221; H 0.237 2.823 -2.329; H -1.915 1.931 -3.183; H -2.163 0.991 -1.695; H -0.822 0.579 -2.799", "run_times": ["ωB97X-D3(BJ) relaxations of a neutral species, with its vibrations, and its single points in four functionals and with spin–orbit coupling, and its ions at that structure, its Hartree–Fock orbitals and its dipole in small fields, in PySCF (17 atoms): 998 s on 8 vCPUs (AMD EPYC).", "ωB97X-D3(BJ) single points of a neutral and its cation, with the neutral's Hartree–Fock orbitals and G0W0 levels, in PySCF (17 atoms): 512 s on 8 vCPUs (AMD EPYC)."]}